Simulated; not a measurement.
{"film": "amorphous InGaZnO₄ of low density (5.53 g/cm³)", "defect": "an oxygen vacancy", "series": "Oxygen vacancies in amorphous InGaZnO₄ of low density (5.53 g/cm³), from site to site", "method": "Plane-wave PAW DFT in our DFT code, at the one k-point (¼, ¼, ¼) and at the film's own fixed lattice. r²SCAN found the structures, with the middle of a smooth cutoff at 330 eV in the searches and then at 540 eV. HSE06, DD-PBE0 and HISS are single points at those structures, at 510 eV. DD-PBE0 has 1/ε∞ = 0.292 of exact exchange, by the film's calculated ε∞, and HISS is a double range-separated hybrid. An even number of electrons was relaxed without spin, and then tested for a lower magnetic state in r²SCAN, but in the hybrids only at saddles with a narrow gap. \"HSE06, relaxed\" is no single point, but has each structure converged again in HSE06. At each charge DFT relaxed starting structures about the site, and for a full shell that stayed there a learned potential proposed more. The lowest form at the site was taken, which needn't be the lowest in the cell. Where hops were searched, it then settled, step by step, into any lower minimum that it reaches with its electrons kept, either over less than 0.2 eV or, if that minimum is no hop away, by a way no higher than its lowest hop. Values are for the settled form unless they say otherwise. A vacancy lies at that O site of the perfect film which is left over when all O are matched to those by the least movement, so it can move while trapped electrons stay on some of the same metals. An ionised one often settles at another site, and its main level then includes that move. Annealing, which wasn't done, would let an ionised one find lower sites and the glass close up further about it, and so raise its levels. A formation energy has the Fermi level at the conduction edge, counts O from ½O₂ and H from ½H₂ at rest, and has Kumagai and Oba's correction for a charge's images. A level (q/q′) is the Fermi level at which those charges tie. Levels are counted from the same method's conduction edge in the perfect cell, with its atoms at rest, so a negative one is in the gap and a positive one in the band. That edge is at Γ, from a 2×2×2 mesh. Electrons that spread over more than a quarter of the atoms are the band's, and give no value. Atoms' shares and charges, lengths and harmonic wavenumbers are r²SCAN's. A free energy adds the ideal gas and three modes for each atom that comes or goes, and no other change in the film's vibrations or edges. To see whether the glass itself had relaxed, each full shell's form was undone, with any missing O put back in the best of up to 25 holes. A form one hop away wasn't, and may include such a gain. It's the end of one of the lowest few hops, and others may end lower. In, Ga and Zn count as bonded to O within 2.65, 2.35 and 2.5 Å, and to H within 2.45, 2.2 and 2.25. A bond to O is broken or made if it passes that by 0.15 Å on both sides. Coordinates are in Å from the O, the vacant site, the H or the middle of two H.", "film's_making": "The film is modelled by 8 cubic, periodic and stoichiometric cells of 168 atoms, with no surface and no hydrogen of their own. A learned potential cooled each from a melt, at 10 K/ps from 1,900 to 700 K, in a swollen box that it then released, which left it less dense, with wider voids. r²SCAN relaxed the cells to zero pressure, though a cube keeps a shear stress of about 1 GPa, and aged them: it put a vacancy (neutral, and +2) or a proton at each O, or a hydride beside each metal atom, relaxed, undid that and relaxed again, and kept any form that was over 0.04 eV lower with no O–O or metal–metal bond. A wider search can still find lower ones. A sputtered or ALD film isn't made so, and its structure may differ.", "known_errors": "At 34 sites r²SCAN's search was repeated with twice the effort and another seed. Of their 60 forms, 49 kept their energy within 0.05 eV. Seven came out lower, by up to 0.4 eV (about 30% of r²SCAN's gap), and four higher, by up to 0.75. Forms in five compositions were relaxed again in cells eight times as large, in r²SCAN at the lower cutoff and with no new search. Some bare vacancies then gave their electrons to the band, and fell by 0.4 to 1.5 eV (30% of r²SCAN's gap or more), so the small cell can hold forms that a film wouldn't. They were all three neutral ones whose filled level lay within 0.3 eV of the conduction edge, three of 13 from there to 0.7, and seven of nine at +1 within 0.6, but none of 13 deeper forms. With electrons kept at the defect, 39 levels moved by 0.05 eV (root mean square; 4% of that gap), and 81 formation energies by 0.06, but 20 others, in which more than five atoms move over 0.5 Å, by 0.18 (15%). At the same structures, 16 r²SCAN levels differed in VASP by 0.04 eV, and 40 formation energies by 0.07 (root mean squares; 3 and 5% of the gap). From each method's conduction edge, 29 levels lay on average 0.57 eV higher in r²SCAN than in the RPA with G₀W₀'s edge, and 0.40 higher in HSE06 (19 and 14% of G₀W₀'s gap). DD-PBE0's and HISS's differed from the RPA's by 2 and 5% of it (root mean squares), though their gaps are 17% wider. Where the ionised vacancy barely stays at its site, how far it settles depends on the search. ", "lab_check": "We found no measured thermodynamic level or formation energy of this defect in an amorphous film, so those and their trends with composition are unchecked. In crystalline ZnO, each method makes the vacancy deep, with no stable +1 charge, as is observed. Its filled level's depth there was 32% (1.0 eV) less than its absorption peak's energy in HSE06, which misses our bar of 0.8 eV, and 9 to 11% less in DD-PBE0 and HISS. With no bar set, 53 neutral vacancies' filled levels in amorphous InGaZnO₄ were compared with the mean optical depths of states in two sorts of transistor, which were put down to vacancies only by comparison with DFT. On average HSE06's were 17 and 31% too shallow, DD-PBE0's 36 and 13% too deep, and HISS's within 15%. HSE06's gap of amorphous InGaZnO₄ is 21% under measured ones, and DD-PBE0's and HISS's are 8 to 9% over.", "cell": {"atoms": "In24 Ga24 Zn24 O96", "side_Å": 13.27, "film's_density_g/cm³": 5.53}, "site": "cell 6, site 106 (In2Ga), an O that was chosen at random, apart from its cell's others", "that_O_in_the_perfect_film": {"its_metals_(and_how_many_O_each_has)": "Ga at 1.89 Å (4 O), In at 2.06 Å (5 O), In at 2.16 Å (6 O)", "Bader_charge_e": -1.27, "electron's_potential_energy_over_the_mean_at_O_eV": -0.28, "atoms_within_3.5_Å_xyz": "O 0.00 0.00 0.00; Ga -0.37 -1.45 1.15; In 1.48 1.35 0.47; In 0.23 -1.13 -1.83; O -0.08 -2.62 -0.28; O 3.04 -0.13 0.36; O 0.04 2.72 1.61; O -2.17 -1.82 1.43; O 0.27 -1.42 2.88; O -0.79 -0.15 -3.37"}, "cell's_gap_eV": {"r²SCAN": 1.4, "HSE06": 2.57, "DD-PBE0": 3.68, "HISS": 3.44, "HSE06, relaxed": 2.65}, "calculated_static_permittivity_in_the_correction": 11.0, "charges": [{"charge": "+2", "starting_structures": "26, of which 2 went to another place or bonding", "has_settled_at_another_O_site": {"its_metals_(and_how_many_O_each_has)": "Ga at 1.87 Å (4 O), Zn at 1.89 Å (4 O), In at 2.18 Å (6 O), In at 2.50 Å (6 O)", "Bader_charge_e": -1.32, "electron's_potential_energy_over_the_mean_at_O_eV": -0.04}, "from_the_chosen_site_Å": 2.64, "film's_change": {"furthest_move": "O by 2.24 Å", "move_over_0.5_Å": "4 O and 1 Zn", "bonds_broken": "3 In–O and 3 Zn–O", "bonds_made": "1 In–O, 1 Ga–O and 3 Zn–O"}, "atoms_within_3.5_Å_xyz": "O 0.90 -0.70 1.50; Ga -0.01 0.89 1.75; Zn 1.68 -1.06 -0.19; In 0.22 1.47 -1.56; O 0.31 2.18 0.40; O -1.75 0.50 -1.36; O -1.83 0.59 1.81; In -0.86 -1.47 -2.05; O 0.61 -2.46 -1.02; O 2.28 0.55 -1.46; In -2.75 -0.39 0.26; O 0.36 -0.08 -3.02; O -2.32 -2.20 -0.63", "formation_energy_eV": {"r²SCAN": 2.69, "HSE06": 2.89, "DD-PBE0": 3.85, "HISS": 3.76, "HSE06, relaxed": 2.96}, "of_which_the_images'_correction_in_r²SCAN_eV": 0.46, "a_lower_form_one_hop_away": {"hop": "the vacancy moves", "barrier_in_r²SCAN_eV": 0.29, "formation_energy_eV": {"r²SCAN": 2.36, "HSE06": 2.48, "DD-PBE0": 3.41, "HISS": 3.25, "HSE06, relaxed": 2.55}}, "formation_energy_at_the_chosen_site,_before_it_settles_eV": {"r²SCAN": 3.62, "HSE06": 3.92, "DD-PBE0": 4.88, "HISS": 4.88, "HSE06, relaxed": 3.98}}, {"charge": "+1", "starting_structures": "4, of which 1 gave electrons to the conduction band", "trapped_electrons": {"of_the_highest_filled_level": "In with 4 O has 30% (and gains 0.45 e), In with 4 O has 13% (and gains 0.21 e)", "closest_of_those_metals": "In–In at 3.33 Å, against 3.60 in the perfect film"}, "film's_change": {"furthest_move": "Ga by 1.01 Å", "move_over_0.5_Å": "1 Ga and 3 O", "bonds_broken": "2 In–O", "bonds_made": "1 Ga–O"}, "trapped_electrons'_Kohn–Sham_level_eV": {"r²SCAN": -1.15, "HSE06": -1.77, "DD-PBE0": -2.77, "HISS": -2.37, "HSE06, relaxed": -1.72}, "formation_energy_eV": {"r²SCAN": 3.65, "HSE06": 3.68, "DD-PBE0": 4.17, "HISS": 4.21, "HSE06, relaxed": 3.71}, "of_which_the_images'_correction_in_r²SCAN_eV": 0.11}, {"charge": "0", "starting_structures": "24, of which 3 gave electrons to the conduction band", "trapped_electrons": {"of_the_highest_filled_level": "In with 4 O has 23% (and gains 0.68 e), In with 4 O has 15% (and gains 0.46 e)", "closest_of_those_metals": "In–In at 2.89 Å, against 3.60 in the perfect film"}, "film's_change": {"furthest_move": "Ga by 1.06 Å", "move_over_0.5_Å": "1 Ga and 2 O", "bonds_broken": "1 In–O", "bonds_made": "1 Ga–O"}, "atoms_within_3.5_Å_xyz": "In 1.41 1.20 0.12; In 0.58 -0.82 -1.77; O 0.06 -2.33 -0.34; Ga -0.19 -2.45 1.51; O -0.03 2.66 1.51; O 3.19 -0.17 0.29; O -0.79 -0.14 -3.29; O 2.27 1.32 2.23; O 0.24 -1.57 3.08; O -2.03 -2.35 1.58", "trapped_electrons'_Kohn–Sham_level_eV": {"r²SCAN": -1.08, "HSE06": -1.75, "DD-PBE0": -2.73, "HISS": -2.29, "HSE06, relaxed": -1.77}, "formation_energy_eV": {"r²SCAN": 2.88, "HSE06": 2.62, "DD-PBE0": 2.65, "HISS": 2.82, "HSE06, relaxed": 2.61}, "a_lower_form_one_hop_away": {"hop": "the vacancy moves", "barrier_in_r²SCAN_eV": 1.93, "formation_energy_eV": {"r²SCAN": 2.66, "HSE06": 2.43, "DD-PBE0": 2.49, "HISS": 2.73, "HSE06, relaxed": 2.43}}}], "level_(+2/0)_from_the_conduction_edge_eV": {"r²SCAN": 0.1, "HSE06": -0.14, "DD-PBE0": -0.6, "HISS": -0.47, "HSE06, relaxed": -0.17}, "that_level_with_the_lower_forms_one_hop_away_eV": {"r²SCAN": 0.15, "HSE06": -0.02, "DD-PBE0": -0.46, "HISS": -0.26, "HSE06, relaxed": -0.06}, "stable_charge_at_the_conduction_edge,_before_any_hop": {"r²SCAN": "+2", "HSE06": "0", "DD-PBE0": "0", "HISS": "0", "HSE06, relaxed": "0"}, "those_methods_agree_on_it": false, "levels_with_every_charge_at_the_chosen_site_eV": {"(+2/0)": {"r²SCAN": -0.37, "HSE06": -0.65, "DD-PBE0": -1.12, "HISS": -1.03, "HSE06, relaxed": -0.68}, "(+2/+1)": {"r²SCAN": 0.03, "HSE06": -0.25, "DD-PBE0": -0.71, "HISS": -0.67, "HSE06, relaxed": -0.26}, "(+1/0)": {"r²SCAN": -0.77, "HSE06": -1.06, "DD-PBE0": -1.52, "HISS": -1.38, "HSE06, relaxed": -1.1}}, "correlation_energy_U_there,_the_second_electron's_level_less_the_first's_eV": {"r²SCAN": -0.81, "HSE06": -0.82, "DD-PBE0": -0.81, "HISS": -0.71, "HSE06, relaxed": -0.83}, "repeats": [{"method": "r²SCAN in VASP 6.6.1, with its usual PAW potentials (In_d, Ga_d, Zn, O and H), at 600 eV and at the same k-point and structures. Where a filled level lies within 0.5 eV of the conduction edge, the lower of a singlet and a triplet is taken. A charged cell's PBEsol start warns of BRMIX, as it begins from neutral atoms. The gases, the alignment, the gap and the edge are VASP's own, the last two from a run at Γ alone.", "cell's_gap_eV": 1.35, "formation_energy_by_charge_eV": {"+2": 2.79, "0": 2.96}, "level_(+2/0)_from_the_conduction_edge_eV": 0.08}], "note_on_the_runs": "A run of rough relaxations has up to four, with the time of all and the steps of the longest.", "run_times": ["rough r²SCAN relaxations of a search, in our DFT code, 32 runs (167 to 168 atoms): 51 to 714 s each on 8 vCPUs (AMD EPYC, Intel Xeon).", "relaxations with a learned potential, and not DFT, 2 runs (167 atoms): 3 s each on one shared H100.", "r²SCAN relaxation and single point, in our DFT code, 6 runs (167 to 168 atoms): 211 to 555 s each on 8 vCPUs (AMD EPYC, Intel Xeon).", "single points in HSE06, DD-PBE0, HISS, with the search for lower states, in our DFT code, 5 runs (167 to 168 atoms): 44 to 125 s each on one H200.", "HSE06 relaxation and single point, in our DFT code, 5 runs (167 to 168 atoms): 20 to 45 s each on one H200.", "rough r²SCAN relaxations of a search, in our DFT code, 2 runs (167 atoms): 269 to 352 s each on 4 vCPUs (AMD EPYC).", "the molecule O₂ in each method, in our DFT code (2 atoms): 229 s on 8 vCPUs (AMD EPYC).", "r²SCAN force constants by finite differences, in our DFT code (168 atoms): 384 s on 8 vCPUs (AMD EPYC).", "single points in r²SCAN, HSE06, DD-PBE0, HISS, with the search for lower states, in our DFT code (168 atoms): 166 s on one H200.", "single points in HSE06, with the search for lower states, in our DFT code (168 atoms): 36 s on one H200."]}